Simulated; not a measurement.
{"formula": "LaFeNi4", "space_group": "P-6m2", "property": "plasma frequency and Fermi velocity", "method": {"name": "r²SCAN", "program": "The DFT code and BoltzTraP2 26.3.1", "known_error": "In our tests on 28 metals, its plasma frequencies missed the measured ones by 13% in the median and were mostly too high, most of all in the magnets Fe and FeSn, at 1.7 and 2.6 times the measured."}, "notes": ["BoltzTraP2 interpolated the bands from 189 irreducible k-points. The sums over the Fermi surface are at 300 K, without spin–orbit coupling. The plasma frequency is Drude's, unscreened. All electrons are taken to have one mean free path λ, which isn't calculated. Correlations that make electrons heavier are left out.", "These are the figures of the magnetic order that is given, and can change much with that order.", "The remaining notes are on the crystal's structure and ground state.", "r²SCAN puts the magnetic metals Cr, Fe and Co too low in energy beside many of their compounds, so one that has been made can seem unstable, most of all where that element is among its competing phases.", "r²SCAN can give a metal moments that are too large, or that the real one lacks, and can choose the wrong order."], "values": {"plasma_frequency_eV": 3.73, "rms_fermi_velocity_1e5_m_per_s": 3.46, "resistivity_times_mean_free_path_1e-16_ohm_m2": 14.3, "lowest_plasma_frequency_eV": 3.48, "highest_plasma_frequency_eV": 4.18, "resistivity_times_mean_free_path_along_best_axis_1e-16_ohm_m2": 11.6, "resistivity_times_mean_free_path_along_worst_axis_1e-16_ohm_m2": 16.3, "spin_polarisation_of_current_percent": 27}, "structure": {"cell": {"a": 5.046, "c": 3.911}, "sites": [["La", "1a", 0, 0, 0], ["Fe", "1c", "1/3", "2/3", 0], ["Ni", "1e", "2/3", "1/3", 0], ["Ni", "3k", 0.5015, 0.4985, 0.5]], "relaxed_in": "r²SCAN", "starting_structure": "a calculated one from the Materials Project"}, "ground_state": {"method": "r²SCAN", "program": "dft", "energy_above_hull_meV_per_atom": 46, "magnetic_order": "ferromagnetic"}, "notes_on_the_results": {"notes": ["The plasma frequency is 3.48 eV in the ab plane and 4.18 along c, with a root mean square of 3.73.", "The resistivity times λ is 16.3 × 10⁻¹⁶ Ω m² in the ab plane and 11.6 along c, with a harmonic mean of 14.3.", "The mean plasma frequency is 2.97 eV for the majority spin and 2.25 eV for the minority spin, which add in squares. In these sums the two spins have 0.17 and 0.47 states per eV and atom, with root-mean-square velocities of 5.34 and 2.44 × 10⁵ m/s. With one relaxation time, the current's spin polarisation is 27%, in favour of the majority spin."]}, "run_times": {"this_property": ["r²SCAN single point with band energies (6 atoms, 1,300 k-points, bands at 84 k-points, spin-polarised): 41 s on 4 vCPUs (AMD EPYC).", "r²SCAN single point with band energies, 2 runs (6 atoms, 1,300 k-points, spin-polarised): 15 s (bands at 189 k-points) and 28 s (bands at 320 k-points) on 16 vCPUs (AMD EPYC).", "BoltzTraP2, band interpolation and Boltzmann transport, 2 runs (6 atoms): 9 s (12 bands, 84 irreducible k-points) and 10 s (10 bands, 189 irreducible k-points) on 4 vCPUs (AMD EPYC).", "Together these used 15 vCPU-minutes."]}}